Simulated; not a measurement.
{"material": "amorphous SiO₂/largely crystalline HfO₂ with an oxide layer of 75% Li and 25% Pr", "family": "dipole layers between amorphous silica and largely crystalline hafnia", "design": {"dopant": "Pr", "codopant": "Li", "share": 75}, "added_cations_1e14_per_cm2": {"Li": 5.44, "Pr": 1.81}, "method": "Learned potentials made this structure. NEP89 quenched the two films, and PET-MAD relaxed them, and then, with every mass set to 25 u, melted the middle of the stack at 5000 K, held it at 3200 K for 4.5 ps, cooled it to 1400 K in 9 ps and then to 100 K, and relaxed it. r²SCAN in our DFT code at 500 eV (PAW, Γ point, dipole correction) then relaxed it for up to 12 steps, towards 0.12 eV/Å. Atoms tagged 0 stayed where the potentials put them, and those tagged 2 moved as one body. The undoped stacks' and crystalline oxides' values were calculated beforehand in our DFT code, with the same PAW files. A threshold shift is the vacuum step of a blank, which is the same stack with a layer of HfO₂, less this stack's. The learned potential is poor for open 4f shells, so it melted La in place of Pr, and only the DFT relaxation tells the two apart. There Pr is trivalent, with its 4f electrons held in the core, so their levels are left out of the gap.", "check_against_measurements": "This method missed its check: for six elements, differences between mean shifts were 0.32 V off, where 0.25 was allowed and predicting no change gives 0.44. That supports a large change's direction, and not its size. The other quantities are unchecked. No measured shift was compared for Li. No measured shift was compared for Pr.", "limits": "There is no silicon channel, gate metal or fixed charge, and the layer was put at the interface by hand. The potentials have no explicit long-range electrostatics. PET-MAD's energies favour large dipoles more than r²SCAN's do, so it probably exaggerates differences between layers. The slab's free faces can set its gap. The melt's height is fixed by an assumed volume for each oxide, which the added thickness mostly repeats.", "note": "This is one small glass. Its step scatters from glass to glass by 0.6 to 1.2 V, depending on the layer, so only the mean of many is a prediction. A state's shares are as our DFT code divides it among the atoms, and another division would give other shares.", "caution": "Some of these results are doubtful; see the notes after them.", "zero_of_the_shifts": "The blank only adds HfO₂ to HfO₂, which should shift nothing, yet its vacuum step lies 0.26 ± 0.05 V from that of the stack with no layer, for an unknown cause. So the zero of these shifts is unsure by about that much, and those from the blank were mostly more negative than the measured ones.", "threshold_shift_of_all_cells_V": {"mean": -0.906, "standard_error": 0.068, "cells": 128, "mean_from_the_stack_with_no_layer": -0.641}, "r2SCAN": {"vacuum_step_hafnia_less_silica_eV": 0.416, "slab_gap_eV": 3.853, "highest_filled_state_shares": {"O": 0.95, "Si": 0.0, "Hf": 0.04, "Li": 0.0, "Pr": 0.0}, "lowest_empty_state_shares": {"O": 0.71, "Si": 0.21, "Hf": 0.03, "Li": 0.05, "Pr": 0.01}, "threshold_shift_V": -1.706, "largest_force_left_eV_per_angstrom": 0.113, "dopants": {"Li": {"effective_coordination_number": 2.73, "oxygen_bond_angstrom": 1.963, "share_of_its_oxygens_on_Si": 0.41, "share_of_its_oxygens_on_Hf": 0.71}, "Pr": {"effective_coordination_number": 5.28, "oxygen_bond_angstrom": 2.379, "share_of_its_oxygens_on_Si": 0.36, "share_of_its_oxygens_on_Hf": 0.82}}, "Si_O_Si_bridges": 40, "oxygens_on_one_Si": 16, "O_O_bonds": 0}, "structure_from_the_learned_potentials": {"cell_angstrom": [10.5, 10.5, 28.0], "elements": "O Si O Si O O O Si Si Si Si O O O O O O O Si O O O O O O O O Si Si O O O Si Si Si Si O O O O O Si O Si Si O O Si O O O Si Si Si O O Si O O O O O O O O O O Si Si O O Si O O O Hf Hf O O O O Hf Hf O O Hf O O O Hf Hf O Hf O O O O O O Hf Hf Hf O Hf Hf O O O O O O O O O Hf Hf Hf O O O O Hf Hf O O O Hf O O Hf O Hf Hf O Hf O O O O Hf O O O O Li O Pr Pr Li Li O O Li O Li O Li O", "tags": "00011100100010000111001100100010110000110000111000011111110011111011111012211122112222122111112111222211121111111112222122222211112121212212222211111111111111", "positions_angstrom": [[5.39, 8.342, 5.81], [2.246, 3.444, 5.894], [2.34, 6.485, 7.878], [2.019, 8.74, 11.714], [9.157, 5.373, 10.671], [10.286, 7.279, 15.053], [1.194, 2.421, 5.177], [0.856, 8.887, 6.393], [7.764, 4.645, 10.088], [4.861, 2.137, 6.509], [2.404, 6.354, 6.249], [0.125, 1.775, 7.502], [8.333, 7.602, 12.511], [1.341, 10.381, 5.955], [5.27, 7.155, 8.126], [6.27, 3.005, 6.521], [5.158, 4.375, 8.369], [3.265, 3.786, 9.976], [1.249, 1.386, 11.353], [5.289, 3.966, 15.129], [3.773, 2.955, 5.602], [7.704, 4.504, 8.404], [4.266, 9.075, 16.126], [3.658, 4.684, 12.535], [3.962, 6.274, 5.88], [1.108, 8.76, 7.99], [2.207, 8.09, 10.233], [6.443, 4.4, 7.374], [5.823, 9.786, 6.424], [7.312, 9.922, 5.835], [7.143, 0.611, 9.739], [1.628, 7.661, 5.654], [6.036, 2.572, 15.474], [6.201, 1.176, 10.979], [0.986, 2.712, 8.482], [5.941, 8.342, 8.982], [6.418, 5.698, 6.381], [5.719, 9.681, 8.053], [1.574, 10.29, 11.615], [9.031, 9.647, 10.845], [4.353, 1.982, 8.06], [0.433, 1.247, 5.998], [5.031, 0.62, 5.95], [8.786, 10.09, 6.388], [2.682, 9.066, 15.773], [5.004, 8.329, 10.266], [3.494, 8.739, 12.371], [1.553, 7.498, 8.892], [9.752, 8.802, 6.125], [9.444, 0.815, 5.536], [1.853, 4.984, 5.559], [2.692, 3.93, 11.509], [0.176, 5.141, 10.155], [4.854, 9.173, 11.635], [10.44, 1.621, 12.23], [2.391, 2.393, 11.955], [1.098, 7.066, 14.136], [4.892, 0.233, 11.236], [0.121, 3.906, 9.129], [8.699, 10.322, 8.003], [7.525, 8.356, 9.301], [6.631, 5.621, 10.688], [5.032, 1.366, 15.192], [0.32, 6.611, 9.459], [1.282, 1.7, 9.731], [2.088, 3.343, 7.493], [1.28, 4.789, 11.27], [8.193, 9.868, 9.502], [4.54, 3.138, 9.232], [5.487, 2.523, 10.4], [7.976, 3.14, 10.574], [5.295, 6.881, 6.524], [7.121, 8.985, 14.772], [7.825, 0.562, 22.819], [7.496, 9.312, 21.006], [6.52, 5.99, 18.209], [5.671, 7.753, 15.621], [1.12, 7.414, 19.156], [10.265, 0.567, 22.768], [4.968, 9.318, 20.81], [2.399, 7.744, 14.873], [3.14, 1.569, 15.818], [1.134, 4.062, 21.295], [2.574, 4.061, 22.821], [5.015, 7.567, 22.768], [8.97, 5.812, 22.395], [9.16, 1.994, 17.883], [7.824, 4.062, 22.823], [2.247, 2.312, 21.007], [0.535, 2.454, 18.472], [8.012, 9.562, 12.852], [10.465, 4.228, 17.346], [5.382, 2.276, 18.7], [6.433, 7.623, 19.218], [2.575, 0.561, 22.821], [6.523, 2.686, 17.06], [2.709, 3.157, 14.712], [1.027, 0.567, 19.13], [7.497, 2.313, 21.008], [3.719, 5.811, 22.396], [3.72, 9.31, 22.395], [6.384, 4.064, 21.296], [2.64, 5.193, 16.375], [0.503, 9.222, 18.575], [1.063, 4.048, 15.657], [2.247, 9.312, 21.006], [3.774, 1.927, 17.691], [5.177, 6.564, 14.091], [6.341, 0.59, 19.115], [1.529, 4.044, 19.238], [2.273, 10.436, 14.982], [5.897, 4.198, 19.146], [8.162, 4.995, 17.753], [9.775, 3.644, 14.933], [8.592, 3.423, 16.632], [1.133, 0.562, 21.295], [8.97, 2.313, 22.396], [10.265, 4.067, 22.765], [10.219, 2.319, 20.811], [7.394, 7.273, 16.583], [7.825, 7.562, 22.82], [1.134, 7.562, 21.293], [8.97, 9.312, 22.395], [2.574, 7.561, 22.819], [10.218, 9.321, 20.809], [10.218, 5.821, 20.81], [8.862, 8.492, 15.729], [1.827, 9.035, 17.136], [1.484, 5.498, 14.081], [3.757, 5.022, 14.54], [2.247, 5.811, 21.006], [6.714, 6.44, 12.539], [6.384, 7.562, 21.295], [9.355, 9.345, 17.479], [6.384, 0.562, 21.294], [7.141, 0.983, 12.295], [7.497, 5.811, 21.009], [10.266, 7.567, 22.766], [4.944, 6.404, 17.054], [3.72, 2.311, 22.397], [4.969, 2.318, 20.812], [5.014, 4.066, 22.768], [5.015, 0.564, 22.767], [4.968, 5.821, 20.811], [5.598, 9.297, 19.056], [1.029, 7.837, 12.652], [2.854, 5.849, 18.531], [8.641, 3.024, 12.923], [8.236, 2.168, 9.017], [0.511, 0.236, 13.765], [7.544, 2.464, 14.926], [1.31, 2.179, 16.639], [9.218, 7.541, 10.864], [9.425, 9.839, 14.221], [8.114, 0.465, 18.321], [6.099, 8.711, 12.504], [9.813, 5.429, 18.824], [7.527, 4.978, 13.348]]}, "structure_after_r2SCAN": {"cell_angstrom": [10.5, 10.5, 28.0], "elements": "O Si O Si O O O Si Si Si Si O O O O O O O Si O O O O O O O O Si Si O O O Si Si Si Si O O O O O Si O Si Si O O Si O O O Si Si Si O O Si O O O O O O O O O O Si Si O O Si O O O Hf Hf O O O O Hf Hf O O Hf O O O Hf Hf O Hf O O O O O O Hf Hf Hf O Hf Hf O O O O O O O O O Hf Hf Hf O O O O Hf Hf O O O Hf O O Hf O Hf Hf O Hf O O O O Hf O O O O Li O Pr Pr Li Li O O Li O Li O Li O", "tags": "00011100100010000111001100100010110000110000111000011111110011111011111012211122112222122111112111222211121111111112222122222211112121212212222211111111111111", "positions_angstrom": [[5.39, 8.342, 5.81], [2.246, 3.444, 5.894], [2.34, 6.485, 7.878], [2.087, 8.785, 11.667], [9.178, 5.379, 10.679], [10.379, 7.373, 15.005], [1.194, 2.421, 5.177], [0.856, 8.887, 6.393], [7.767, 4.693, 10.084], [4.861, 2.137, 6.509], [2.404, 6.354, 6.249], [0.125, 1.775, 7.502], [8.408, 7.715, 12.538], [1.341, 10.381, 5.955], [5.27, 7.155, 8.126], [6.27, 3.005, 6.521], [5.158, 4.375, 8.369], [3.242, 3.813, 9.918], [1.33, 1.419, 11.324], [5.471, 4.103, 14.984], [3.773, 2.955, 5.602], [7.704, 4.504, 8.404], [4.353, 9.258, 15.95], [3.742, 4.778, 12.415], [3.962, 6.274, 5.88], [1.108, 8.76, 7.99], [2.252, 8.094, 10.2], [6.443, 4.4, 7.374], [5.823, 9.786, 6.424], [7.312, 9.922, 5.835], [7.153, 0.658, 9.722], [1.628, 7.661, 5.654], [6.21, 2.71, 15.351], [6.238, 1.253, 10.973], [0.986, 2.712, 8.482], [5.941, 8.342, 8.982], [6.418, 5.698, 6.381], [5.719, 9.681, 8.053], [1.672, 10.332, 11.523], [9.065, 9.707, 10.818], [4.353, 1.982, 8.06], [0.433, 1.247, 5.998], [5.031, 0.62, 5.95], [8.786, 10.09, 6.388], [2.773, 9.254, 15.585], [5.029, 8.369, 10.277], [3.548, 8.783, 12.345], [1.553, 7.498, 8.892], [9.752, 8.802, 6.125], [9.444, 0.815, 5.536], [1.853, 4.984, 5.559], [2.735, 3.98, 11.472], [0.187, 5.146, 10.151], [4.911, 9.241, 11.634], [10.517, 1.65, 12.19], [2.458, 2.44, 11.925], [1.174, 7.165, 14.072], [4.94, 0.297, 11.229], [0.121, 3.906, 9.129], [8.699, 10.322, 8.003], [7.522, 8.387, 9.307], [6.662, 5.718, 10.632], [5.213, 1.505, 15.054], [0.324, 6.619, 9.46], [1.336, 1.713, 9.704], [2.088, 3.343, 7.493], [1.299, 4.808, 11.258], [8.189, 9.897, 9.502], [4.528, 3.147, 9.221], [5.483, 2.578, 10.396], [7.954, 3.188, 10.579], [5.295, 6.881, 6.524], [7.229, 9.206, 14.766], [8.15, 0.779, 22.668], [7.822, 9.529, 20.855], [6.76, 6.188, 18.098], [5.78, 7.922, 15.535], [1.449, 7.665, 18.995], [10.591, 0.784, 22.618], [5.293, 9.535, 20.659], [2.466, 7.899, 14.756], [3.322, 1.685, 15.7], [1.46, 4.279, 21.144], [2.899, 4.278, 22.67], [5.34, 7.784, 22.617], [9.296, 6.029, 22.244], [9.371, 2.161, 17.764], [8.15, 4.279, 22.673], [2.573, 2.529, 20.856], [0.742, 2.638, 18.378], [8.08, 9.686, 12.862], [10.656, 4.372, 17.225], [5.607, 2.463, 18.57], [6.789, 7.846, 19.068], [2.9, 0.778, 22.67], [6.719, 2.888, 16.919], [2.897, 3.277, 14.603], [1.286, 0.761, 18.989], [7.822, 2.53, 20.857], [4.044, 6.028, 22.245], [4.045, 9.528, 22.244], [6.71, 4.28, 21.145], [2.835, 5.336, 16.23], [0.693, 9.433, 18.461], [1.241, 4.16, 15.558], [2.572, 9.529, 20.856], [4.018, 2.083, 17.546], [5.316, 6.695, 14.028], [6.627, 0.812, 18.964], [1.788, 4.242, 19.074], [2.41, 10.61, 14.755], [6.142, 4.389, 18.998], [8.383, 5.178, 17.61], [9.968, 3.725, 14.808], [8.778, 3.575, 16.516], [1.459, 0.779, 21.145], [9.296, 2.53, 22.246], [10.591, 4.284, 22.614], [10.545, 2.536, 20.66], [7.531, 7.377, 16.417], [8.151, 7.779, 22.67], [1.46, 7.779, 21.142], [9.295, 9.529, 22.244], [2.9, 7.778, 22.668], [10.544, 9.538, 20.658], [10.544, 6.038, 20.659], [8.992, 8.633, 15.686], [1.895, 9.318, 16.922], [1.606, 5.616, 13.986], [3.9, 5.127, 14.433], [2.572, 6.028, 20.856], [6.814, 6.524, 12.496], [6.71, 7.779, 21.144], [9.495, 9.49, 17.418], [6.709, 0.778, 21.144], [7.208, 1.094, 12.268], [7.823, 6.028, 20.858], [10.591, 7.784, 22.615], [5.104, 6.647, 17.031], [4.045, 2.528, 22.246], [5.295, 2.535, 20.662], [5.34, 4.283, 22.617], [5.341, 0.781, 22.616], [5.294, 6.038, 20.66], [5.967, 9.524, 18.935], [1.054, 7.907, 12.574], [3.109, 6.064, 18.403], [8.759, 3.08, 12.86], [8.245, 2.215, 9.039], [0.62, 0.396, 13.779], [7.718, 2.55, 14.814], [1.524, 2.314, 16.543], [9.415, 7.651, 10.99], [9.551, 9.95, 14.168], [8.354, 0.614, 18.147], [6.176, 8.824, 12.489], [10.052, 5.613, 18.688], [7.667, 5.068, 13.24]]}, "notes_on_the_results": {"known_limit": "Where our DFT code holds a lanthanide's 4f shell in the core, it uses pslibrary's PAW files with an added f projector. That projector was set by agreement with VASP, so a repeat in VASP isn't wholly independent. "}, "run_times": ["melt and quench of 2 cells with the learned potential PET-MAD, 64 runs (158 atoms): 2,025 to 6,160 s each on 4 vCPUs (AMD EPYC, Intel Xeon).", "r²SCAN relaxation in our DFT code, 128 runs (158 atoms): 114 to 981 s each on 16 vCPUs (AMD EPYC, Intel Xeon).", "HSE06 single point in our DFT code, 4 runs (158 atoms): 711 to 928 s each on 16 vCPUs (Intel Xeon)."]}